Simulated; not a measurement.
{"formula": "PrSn2", "space_group": "Cmmm", "property": "phonon-limited electrical resistivity", "method": {"name": "Harmonic phonons and their coupling to the electrons by linear response in r²SCAN, without spin–orbit coupling, and then the Boltzmann equation, whose result our own script scales to the converged plasma energy", "program": "our DFT code", "known_error": "In our tests it gave 0.35 to 1.6 times the measured resistivities of 37 compounds, and typically 0.85 times, but no crystal in those tests has 4f moments."}, "notes": ["The mesh of phonons stands for a supercell 14 Å wide. The electrons' smearing of 0.4 eV, with which the phonons were calculated, can hide a weak charge-density wave. For the sums over the Fermi surface, the phonons and their coupling were interpolated onto a much denser mesh.", "The resistivity that is given without an axis is the inverse of the conductivity's mean over directions, the mean free path is a mean too, and the plasma energy a root mean square.", "The 4f moments of Pr, which would scatter the carriers too, are left out.", "In our tests on 20 superconductors, λ in r²SCAN was typically 1.5 times the value inferred from experiment.", "The remaining notes are on the crystal's structure and ground state.", "Pr is calculated as trivalent, with its 4f electrons held in the core, so their moment and levels are left out. Its PAW file is pslibrary's, regenerated with an added f projector that was set by agreement with VASP.", "The ground state's values with spin–orbit coupling are our DFT code's without it, plus the changes that VASP finds in r²SCAN, since our DFT code can't add it with our PAW files that hold 4f electrons in the core."], "caution": "Some of these results are doubtful; see the notes after them.", "structure": {"cell": {"a": 4.484, "b": 16.769, "c": 4.571}, "sites": [["Pr", "4i", 0, 0.3574, 0], ["Sn", "2a", 0, 0, 0], ["Sn", "2c", 0.5, 0, 0.5], ["Sn", "4j", 0, 0.1912, 0.5]], "relaxed_in": "r²SCAN", "starting_structure": "a calculated one from the Materials Project"}, "values": {"resistivity_300K_microohm_cm": 30, "resistivity_by_axis_300K_microohm_cm": {"a": 24, "b": 45, "c": 28}, "resistivity_rise_300K_percent_per_K": 0.34, "resistivity_77K_microohm_cm": 6.4, "resistivity_of_8nm_wire_along_best_of_three_axes_300K_microohm_cm": 44, "current_weighted_mean_free_path_300K_nm": 6.7, "drude_lifetime_300K_fs": 8.3, "electronic_thermal_conductivity_by_wiedemann_franz_300K_W_per_m_K": 24, "plasma_energy_eV": 4.4, "plasma_energy_by_axis_eV": {"a": 4.9, "b": 3.6, "c": 4.6}, "root_mean_square_fermi_speed_1e6_m_per_s": 0.73, "states_of_both_spins_at_fermi_level_per_eV_per_atom": 0.4, "electron_phonon_coupling_lambda": 0.47, "transport_electron_phonon_coupling": 0.49, "phonon_energy_below_which_half_of_the_transport_coupling_lies_meV": 9.4, "phonon_energy_below_which_half_of_the_resistivity_at_77K_lies_meV": 8.8}, "ground_state": {"method": "r²SCAN", "program": "our DFT code", "energy_above_hull_meV_per_atom": 0, "magnetic_order_without_4f_moments": "none"}, "notes_on_the_results": {"notes": ["In μΩ cm, the resistivity is 1207 times the transport coupling, λ_tr, over the square of the plasma energy in eV, times 0.99 for how fully 300 K excites the phonons, and times 1.01 for the rest: the current favours the states that scatter least, and the bands change within kT of the Fermi level. The rise with temperature and the value at 77 K are by Ziman's formula, which at 77 K lay 10 to 80% above the full Boltzmann equation in our tests.", "The wire is a square one along a, the best of three directions at right angles, whose walls scatter every electron diffusely. Wires in other directions may differ: in our two tests on cubic metals, they gave up to 7% more in NiAl, and about twice as much in ReO₃.", "The mean free path isn't scaled to the converged plasma energy, and its convergence with the mesh for the Fermi surface wasn't checked. With an eighth of the points on the mesh for the Fermi surface, the resistivity comes out 1% lower, and changes by up to 2% along single directions, and the wire's differs by under 1%. The full mesh's density of states is within 3% of the converged one. The phonons' own mesh wasn't refined. The phonons were calculated directly at none of the wavevectors that would double the primitive cell, so an instability there could be missed."]}, "run_times": {"this_property": ["Our DFT code, r²SCAN single point, 2 runs (6 atoms): 4 s (75 k-points) and 10 s (540 k-points) on 4 vCPUs (AMD EPYC 9R45).", "Our DFT code, r²SCAN relaxation (6 atoms, 216 k-points, 2 steps): 7 s on 4 vCPUs (AMD EPYC 9R45).", "Our DFT code, r²SCAN DFPT electron–phonon coupling with its ground state, Boltzmann resistivity and Eliashberg equations (6 atoms, 120 k-points, 15-point q-mesh, 3,240-point fine k- and q-mesh): 21 min on 60 vCPUs (Intel Xeon).", "Together these used 21 vCPU-hours."]}}